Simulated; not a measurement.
{"molecule": "Ta(NEt2)2", "what": "How bis(diethylamido)tantalum ionises, takes up an electron and breaks into ions, in the gas", "formula": "C8H20N2Ta", "ligands": {"NEt2": "diethylamido"}, "about": "Each species is calculated as one molecule in vacuum, in its lowest form found. Molecules are chosen to fill series, and some have never been made.", "series": ["The ions of M(NEt2)2, in the gas", "The ions of TaX2, in the gas", "The ions of Ta(NEt2)ₙ, in the gas", "Ions by the loss of NEt2 from M(NEt2)2, in the gas", "Ions by the loss of X from TaX2, in the gas", "Ions by the loss of NEt2 from Ta(NEt2)ₙ, in the gas"], "method": {"program": "PySCF 2.15.1, with density fitting. Our own code converges most of its orbitals, by direct minimisation, moves the atoms, and does some of its sums in a faster order.", "structures": "Relaxed in ωB97X-D3(BJ) and def2-TZVP (def2-SVP on C and H past 12 atoms), with core potentials beyond Kr, and with diffuse s and p functions for an anion. Differences of its forces gave the harmonic vibrations. Hirshfeld's charges and spins rest on spherical, spin-restricted Hartree–Fock atoms in their ground configurations, with fractional fillings.", "search": "A neutral's shapes, conformers and spins were searched with the learned potential OrbMol-v2, and then with DFT. Each ion was relaxed in its likely spins, first in def2-SVP, from the neutral's structure, from forms that the potential proposed and, with up to 8 atoms, from stretched and bent ones. It's the lowest form that any start reached, even if its bonds changed. Other isomers weren't searched for, and may lie lower.", "energies": "Differences of single points on those structures, with all electrons and scalar relativity (X2C), in x2c-TZVPPall with diffuse s, p and d functions (on H, x2c-TZVPall with a diffuse s). Each electronic state is the lowest found in ωB97X-D3(BJ), and the other methods start from it. Open shells are unrestricted, and so is a singlet where that was found to lower it. The main method is ωB97M-V, whose VV10 term is added after convergence, and B2GP-PLYP is a double hybrid. Each species has the spin that is lowest in ωB97M-V, unless all three other functionals put another lower. PBE0, and r²SCAN more so, tend to spread a hole or an extra electron too widely, which makes such ions too stable. An anion counts only if it holds its electron, in ωB97M-V and at its own structure, since the energy of one that doesn't depends on the basis.", "shared_terms": "Every method's value includes the same spin–orbit shift, from two-component X2C with Boettger's screening, in a split-valence basis, with 30% exact and 70% non-collinear Slater exchange, whose spin part is scaled where a transition metal's spin would otherwise change. In tests that scaling itself lowered a state by up to 0.14 eV (2% of an ionisation energy), and which states had it isn't recorded. The shift can also miss much of a degenerate level's lowering, which matters most in small radicals of heavy metals. Adiabatic values and thresholds are for 0 K, with the same unscaled zero-point energies. Vertical ones have none. An affinity is positive where the anion lies below the neutral.", "neutrals_whose_search_was_refined_in_PBE0-D3(BJ)_in_dft": ["NEt2"]}, "checks_against_measurements": ["On 24 measured vertical ionisation energies of transition metals' compounds (d⁰ and d¹⁰ halides and oxides, metallocenes and two carbonyls), ωB97M-V is off by a mean of 0.22 eV (2.3%), which passes the limit of 5% that was set beforehand, as do its trends. It had no case like this one, so this counts as unchecked.", "On 23 measured adiabatic ionisation energies of transition metals' compounds (small oxides, carbonyls, Cp compounds and three monofluorides), ωB97M-V is off by a mean of 0.22 eV (2.9%), which passes the limit of 5% that was set beforehand, as do its trends. It had no case like this one, so this counts as unchecked.", "On 36 measured adiabatic electron affinities of transition metals' compounds (mostly oxides and carbonyls, with only two halides), ωB97M-V is off by a mean of 0.20 eV (9.8%), which passes the limit of 12% that was set beforehand, as do its trends. It had no case like this one, so this counts as unchecked.", "On 14 measured vertical detachment energies (two thirds of them of metal halides' closed-shell anions), ωB97M-V is off by a mean of 0.13 eV (2.7%), but that is too few to judge. It gave no value for 1 more. Its mean signed error is -2.0%, and its largest is 0.22 eV. Its differences between related molecules are 17% off, and 5 of the 5 that are clearly not zero have the right sign. The other methods' mean errors are PBE0-D3(BJ) 11.1% on 14, r²SCAN-D4 15.0% on 14, B2GP-PLYP-D3(BJ) 5.4% on 14, CCSD(T) 1.2% on 14.", "On 16 measured thresholds of dissociative ionisation (of halomethanes, three hydrides and three carbonyls), ωB97M-V is off by a mean of 0.25 eV (2.1%), which passes the limit of 3% that was set beforehand, as do its trends. It had no case like this one, so this counts as unchecked.", "Vertical affinities and the other thresholds have no check of their own."], "check_of_the_search": "120 of these molecules, of up to 25 atoms, were drawn at random and calculated again from other starts, with twice the search. Of 63 main-group ones, 59 kept their ionisation energies and adiabatic affinity within 0.05 eV (about 0.5% of an ionisation energy), and in 1 a value changed by over 0.2 eV or only one search found the ion. Of 57 with a transition metal, 54 kept their ionisation energies and adiabatic affinity within 0.05 eV (about 0.5% of an ionisation energy), and in none a value changed by over 0.2 eV or only one search found the ion.", "check_in_a_second_code": "Psi4 1.11 repeated ωB97M-V's single points for 56 small molecules drawn at random, from its own first guess and with no search for the electronic state. Of 99 adiabatic ionisation energies and affinities, 88 agree within 0.02 eV (about 0.2% of an ionisation energy, or 1% of an affinity), and 9 differ by over 0.1 eV. In 8 of those Psi4's total energies are the higher, as they would be if it stopped in a higher state. The median difference is 0.3 meV. ", "doubts": ["Some of these results are doubtful; see the notes after them."], "ionisation": {"vertical_ionisation_energy": {"eV": {"ωB97M-V": 5.71, "PBE0-D3(BJ)": 5.42, "r²SCAN-D4": 5.37, "B2GP-PLYP-D3(BJ)": 5.54}, "agreement": "They agree on its sign, and span 0.34 eV (6% of ωB97M-V's).", "of_which_eV": {"spin–orbit": 0.06}}, "adiabatic_ionisation_energy": {"the_ion_is": "rearranged", "eV": {"ωB97M-V": 5.51, "PBE0-D3(BJ)": 5.38, "r²SCAN-D4": 5.4, "B2GP-PLYP-D3(BJ)": 5.49}, "agreement": "They agree on its sign, and span 0.13 eV (2% of ωB97M-V's).", "of_which_eV": {"zero-point": 0.03, "spin–orbit": 0.09}}, "the_ion's_relaxation_from_the_neutral's_structure_in_ωB97M-V_eV": -0.26, "the_orbital_that_is_emptied_in_ωB97M-V": {"percent_on": {"Ta 6s": 53, "Ta 5d": 40}, "rms_radius_Å": 1.9, "without_that_electron_it_is_a": "triplet"}, "notes": ["Ta(NEt2)2⁺ has 2 new Ta–C contacts at a bonding distance (2.65 Å).", "A spectrum is unlikely to show the adiabatic value, since that form is so unlike the neutral, and a barrier may lie between them.", "In the search's def2-SVP, the lowest form with the neutral's bonds is a triplet 0.1 eV higher, which may not be a minimum."]}, "attachment": {"adiabatic_electron_affinity": {"eV": {"ωB97M-V": 0.09, "PBE0-D3(BJ)": 0.11, "r²SCAN-D4": 0.04, "B2GP-PLYP-D3(BJ)": -0.11}, "agreement": "They disagree on its sign, and span 0.22 eV (244% of ωB97M-V's).", "of_which_eV": {"zero-point": 0.09, "spin–orbit": -0.09}}, "anion's_vertical_detachment_energy": {"eV": {"ωB97M-V": 0.23, "PBE0-D3(BJ)": 0.25, "r²SCAN-D4": 0.15, "B2GP-PLYP-D3(BJ)": 0.13}, "agreement": "They agree on its sign, and span 0.12 eV (52% of ωB97M-V's).", "of_which_eV": {"spin–orbit": -0.12}}, "the_extra_electron's_orbital_in_the_relaxed_anion_in_ωB97M-V": {"percent_on": {"Ta 5d": 91, "beyond the free atoms' filled and partly filled shells": 4}, "rms_radius_Å": 1.6, "without_that_electron_it_is_a": "doublet"}, "notes": ["At the neutral's structure, Ta(NEt2)2⁻ isn't bound in these calculations, so no vertical affinity is given."]}, "breaking": {"a_threshold_is": "The least energy that an electron has to bring, for two parts at rest in their lowest forms. An ion can appear later than that, since no barrier or rate of breaking is calculated, and attachment happens only at the molecule's resonances, which aren't calculated either. A negative threshold means that the step gives out energy. To break a bond into neutrals or an ion pair, an electron usually has to excite the molecule first, which can take several eV more than the energy given. Only the breaks that are listed were calculated, and another, such as one within a ligand or the loss of H2 or HX, may need less.", "breaks": [{"parts": [{"species": "Ta(NEt2)", "name": "(diethylamido)tantalum", "spins": {"Ta(NEt2)": "triplet", "Ta(NEt2)⁺": "quartet", "Ta(NEt2)⁻": "quartet"}, "in_ωB97M-V_eV": {"adiabatic ionisation energy, to Ta(NEt2)⁺ (rearranged)": 6.45, "adiabatic electron affinity": 0.18}, "notes": ["Ta(NEt2)⁺ has 1 new Ta–H contact at a bonding distance (2.31 Å)."]}, {"species": "NEt2", "name": "diethylaminyl radical", "spins": {"NEt2": "doublet", "NEt2⁺": "singlet", "NEt2⁻": "singlet"}, "in_ωB97M-V_eV": {"adiabatic ionisation energy, to NEt2⁺ (rearranged)": 5.09, "adiabatic electron affinity": 0.66}, "notes": ["NEt2⁺ has 1 stretched or broken C–H bond (1.97 Å) and 1 new N–H contact at a bonding distance (1.02 Å).", "In the search's def2-SVP, the lowest form with the neutral's bonds is a triplet 3.6 eV higher, which may not be a minimum."]}], "thresholds": [{"bond dissociation energy at 0 K": "Ta(NEt2)2 → Ta(NEt2) + NEt2", "eV": {"ωB97M-V": 3.93, "PBE0-D3(BJ)": 3.91, "r²SCAN-D4": 3.86, "B2GP-PLYP-D3(BJ)": 4.15}, "agreement": "They agree on its sign, and span 0.29 eV (7% of ωB97M-V's).", "of_which_eV": {"zero-point": -0.12, "spin–orbit": -0.14}}, {"dissociative ionisation": "e⁻ + Ta(NEt2)2 → Ta(NEt2)⁺ (rearranged) + NEt2 + 2 e⁻", "eV": {"ωB97M-V": 10.37, "PBE0-D3(BJ)": 10.01, "r²SCAN-D4": 9.99, "B2GP-PLYP-D3(BJ)": 10.43}, "agreement": "They agree on its sign, and span 0.44 eV (4% of ωB97M-V's).", "of_which_eV": {"zero-point": -0.11, "spin–orbit": 0.1}, "dissociation_energy_of_Ta(NEt2)2⁺_into_these_in_ωB97M-V_eV": 4.87}, {"dissociative ionisation": "e⁻ + Ta(NEt2)2 → Ta(NEt2) + NEt2⁺ (rearranged) + 2 e⁻", "eV": {"ωB97M-V": 9.02, "PBE0-D3(BJ)": 9.07, "r²SCAN-D4": 9.12, "B2GP-PLYP-D3(BJ)": 9.22}, "agreement": "They agree on its sign, and span 0.20 eV (2% of ωB97M-V's).", "of_which_eV": {"zero-point": 0.01, "spin–orbit": -0.14}, "dissociation_energy_of_Ta(NEt2)2⁺_into_these_in_ωB97M-V_eV": 3.52}, {"dissociative attachment": "e⁻ + Ta(NEt2)2 → Ta(NEt2)⁻ + NEt2", "eV": {"ωB97M-V": 3.75, "PBE0-D3(BJ)": 3.63, "r²SCAN-D4": 3.63, "B2GP-PLYP-D3(BJ)": 4.05}, "agreement": "They agree on its sign, and span 0.42 eV (11% of ωB97M-V's).", "of_which_eV": {"zero-point": -0.16, "spin–orbit": 0.1}, "dissociation_energy_of_Ta(NEt2)2⁻_into_these_in_ωB97M-V_eV": 3.84}, {"dissociative attachment": "e⁻ + Ta(NEt2)2 → Ta(NEt2) + NEt2⁻", "eV": {"ωB97M-V": 3.27, "PBE0-D3(BJ)": 3.33, "r²SCAN-D4": 3.26, "B2GP-PLYP-D3(BJ)": 3.49}, "agreement": "They agree on its sign, and span 0.23 eV (7% of ωB97M-V's).", "of_which_eV": {"zero-point": -0.2, "spin–orbit": -0.14}, "dissociation_energy_of_Ta(NEt2)2⁻_into_these_in_ωB97M-V_eV": 3.36}, {"ion pair": "e⁻ + Ta(NEt2)2 → Ta(NEt2)⁻ + NEt2⁺ (rearranged) + e⁻", "eV": {"ωB97M-V": 8.84, "PBE0-D3(BJ)": 8.79, "r²SCAN-D4": 8.89, "B2GP-PLYP-D3(BJ)": 9.12}, "agreement": "They agree on its sign, and span 0.33 eV (4% of ωB97M-V's).", "of_which_eV": {"zero-point": -0.04, "spin–orbit": 0.1}}]}], "notes": ["In ωB97M-V the lowest dissociative ionisation here is e⁻ + Ta(NEt2)2 → Ta(NEt2) + NEt2⁺ (rearranged) + 2 e⁻, at 9.02 eV. It's the lowest in the other methods too.", "In ωB97M-V the lowest dissociative attachment here is e⁻ + Ta(NEt2)2 → Ta(NEt2) + NEt2⁻, at 3.27 eV. It's the lowest in the other methods too."]}, "structures": [{"species": "Ta(NEt2)2", "spin": "doublet", "⟨S²⟩_in_ωB97M-V": 0.76, "spins_relaxed": ["doublet", "quartet"], "electronic_energies_of_other_low_spins_over_this_one_eV": {"quartet": {"ωB97M-V": 0.34, "PBE0-D3(BJ)": 0.07, "r²SCAN-D4": 0.09, "B2GP-PLYP-D3(BJ)": 0.33}}, "starts_relaxed": {"by the learned potential": 114, "by DFT": 4}, "in_ωB97X-D3(BJ)": {"parts": [{"part": "Ta", "count": 1, "Hirshfeld_charge_e": 0.16, "Hirshfeld_spin": 0.96}, {"part": "NEt2", "count": 2, "distances_Å": {"Ta–N": 1.945}, "Hirshfeld_charge_e": -0.08, "Hirshfeld_spin": 0.02}], "angles_degrees": {"N–Ta–N": [133]}, "zero_point_energy_eV": 7.589, "atoms_Å": "Ta 0.000 0.000 0.000; C -1.262 -3.162 -2.434; C -1.085 -2.820 -0.956; N -0.074 -1.811 -0.708; C 1.306 -2.130 -1.069; C 1.914 -3.298 -0.296; H -2.093 -3.874 -2.567; H -0.358 -3.627 -2.860; H -1.484 -2.253 -3.015; H -0.858 -3.738 -0.383; H -2.033 -2.433 -0.552; H 1.406 -2.287 -2.158; H 1.926 -1.222 -0.867; H 2.976 -3.428 -0.560; H 1.840 -3.123 0.788; H 1.396 -4.242 -0.525; C -0.598 2.835 2.462; C -0.618 2.456 0.982; N -1.351 1.232 0.670; C -2.785 1.280 0.866; C -3.457 -0.005 0.409; H -1.611 3.055 2.832; H -0.187 2.011 3.064; H 0.020 3.733 2.625; H 0.439 2.317 0.648; H -0.997 3.294 0.367; H -3.021 1.457 1.931; H -3.200 2.142 0.306; H -4.547 0.055 0.552; H -3.082 -0.866 0.986; H -3.256 -0.195 -0.657"}}, {"species": "Ta(NEt2)2⁺", "spin": "singlet", "⟨S²⟩_in_ωB97M-V": 0.76, "spins_relaxed": ["singlet", "triplet"], "electronic_energies_of_other_low_spins_over_this_one_eV": {"triplet": {"ωB97M-V": 0.09, "PBE0-D3(BJ)": 0.0, "r²SCAN-D4": -0.01, "B2GP-PLYP-D3(BJ)": 0.04}}, "starts_relaxed": {"by the learned potential": 64, "by DFT": 6}, "in_ωB97X-D3(BJ)": {"parts": [{"part": "Ta", "count": 1, "Hirshfeld_charge_e": 0.55, "Hirshfeld_spin": -0.12}, {"part": "NEt2", "count": 2, "distances_Å": {"Ta–N": 1.921}, "Hirshfeld_charge_e": 0.23, "Hirshfeld_spin": 0.06}], "angles_degrees": {"N–Ta–N": [111]}, "zero_point_energy_eV": 7.619, "atoms_Å": "Ta 0.000 0.000 0.000; C 0.245 2.420 -1.058; C 0.506 1.556 -2.289; N 0.426 0.156 -1.866; C 0.690 -0.839 -2.910; C -0.483 -1.024 -3.866; H -0.770 2.243 -0.632; H 0.279 3.496 -1.273; H 1.010 2.256 -0.265; H -0.241 1.775 -3.069; H 1.503 1.773 -2.707; H 1.597 -0.533 -3.459; H 0.935 -1.791 -2.416; H -0.243 -1.792 -4.617; H -1.386 -1.343 -3.323; H -0.721 -0.096 -4.408; C -0.330 -0.595 2.563; C -0.485 -1.979 1.940; N -0.348 -1.824 0.490; C -0.509 -3.050 -0.298; C 0.716 -3.956 -0.245; H -0.413 -0.604 3.658; H 0.673 -0.154 2.355; H -1.120 0.110 2.217; H -1.473 -2.403 2.188; H 0.283 -2.661 2.337; H -1.404 -3.582 0.067; H -0.725 -2.759 -1.336; H 1.608 -3.433 -0.623; H 0.929 -4.299 0.779; H 0.553 -4.851 -0.865"}}, {"species": "Ta(NEt2)2⁻", "spin": "triplet", "⟨S²⟩_in_ωB97M-V": 2.04, "spins_relaxed": ["singlet", "triplet", "quintet"], "electronic_energies_of_other_low_spins_over_this_one_eV": {"singlet": {"ωB97M-V": 0.33, "PBE0-D3(BJ)": 0.21, "r²SCAN-D4": -0.03, "B2GP-PLYP-D3(BJ)": 0.06, "note": "This is a mixture of spins (⟨S²⟩ is 1.00 in ωB97M-V), so the pure singlet's gap may differ much. It's probably about twice as large."}}, "starts_relaxed": {"by the learned potential": 96, "by DFT": 7}, "in_ωB97X-D3(BJ)": {"parts": [{"part": "Ta", "count": 1, "Hirshfeld_charge_e": -0.17, "Hirshfeld_spin": 1.88}, {"part": "NEt2", "count": 2, "distances_Å": {"Ta–N": 2.018}, "Hirshfeld_charge_e": -0.41, "Hirshfeld_spin": 0.05}], "angles_degrees": {"N–Ta–N": [143]}, "zero_point_energy_eV": 7.5, "atoms_Å": "Ta 0.000 0.000 0.000; C -0.506 -3.030 -2.968; C -0.862 -2.686 -1.517; N 0.084 -1.822 -0.862; C 1.427 -2.334 -0.660; C 1.525 -3.563 0.250; H -1.304 -3.631 -3.439; H 0.430 -3.611 -3.032; H -0.368 -2.104 -3.550; H -1.015 -3.633 -0.954; H -1.836 -2.167 -1.504; H 1.943 -2.541 -1.621; H 2.018 -1.513 -0.192; H 2.581 -3.842 0.420; H 1.057 -3.345 1.223; H 1.016 -4.439 -0.188; C -1.119 3.671 -0.132; C -0.545 2.597 0.799; N -1.266 1.341 0.819; C -2.598 1.393 1.352; C -3.211 0.002 1.472; H -1.185 3.277 -1.158; H -2.128 3.987 0.183; H -0.474 4.569 -0.140; H -0.437 3.012 1.826; H 0.498 2.377 0.463; H -2.589 1.877 2.356; H -3.269 2.020 0.725; H -4.230 0.054 1.894; H -2.587 -0.638 2.114; H -3.262 -0.481 0.483"}}], "notes_on_the_results": {"doubts": ["The triplet of Ta(NEt2)2⁺ lies too close to its singlet to be sure of its spin.", "In ωB97M-V, Ta(NEt2)2⁺ is a mixture of spins (⟨S²⟩ is 0.76, against 0.00 for a pure singlet), and no energy is corrected for that.", "The methods disagree on the spin of Ta(NEt2)2⁻: the singlet is lower in r²SCAN-D4, by up to 0.03 eV. The relaxed Ta(NEt2)2⁻ is taken as the triplet in every method.", "In the reference determinant of B2GP-PLYP-D3(BJ), Ta(NEt2)2⁻ is a mixture of spins (⟨S²⟩ is 2.40, against 2.00 for a pure triplet), which makes B2GP-PLYP-D3(BJ) less sure.", "In the reference determinant of B2GP-PLYP-D3(BJ), Ta(NEt2) is a mixture of spins (⟨S²⟩ is 2.19, against 2.00 for a pure triplet), which makes B2GP-PLYP-D3(BJ) less sure.", "The doublet of Ta(NEt2)⁺ lies too close to its quartet to be sure of its spin.", "In the reference determinant of B2GP-PLYP-D3(BJ), Ta(NEt2)2 at the anion's structure is a mixture of spins (⟨S²⟩ is 1.34, against 0.75 for a pure doublet), which makes B2GP-PLYP-D3(BJ) less sure."]}, "run_times": ["search over shapes, conformers and spins, with the learned potential OrbMol-v2, 2 runs (16 to 31 atoms): 46 to 337 s each on 4 vCPUs (AMD EPYC, Intel Xeon).", "ωB97X-D3(BJ) relaxations of a neutral species, with its vibrations, and its single points in four functionals and with spin–orbit coupling, and its ions at that structure, its Hartree–Fock orbitals and its dipole in small fields, in PySCF (31 atoms): 5,328 s on 16 vCPUs (AMD EPYC).", "search over the ions' shapes, conformers and spins, with the learned potential OrbMol-v2, 3 runs (15 to 31 atoms): 57 to 446 s each on 4 vCPUs (AMD EPYC).", "ωB97X-D3(BJ) relaxations of a cation, with its vibrations, and its single points in four functionals and with spin–orbit coupling, in PySCF (31 atoms): 4,270 s on 16 vCPUs (AMD EPYC).", "ωB97X-D3(BJ) relaxations of an anion, with its vibrations, and its single points in four functionals and with spin–orbit coupling, in PySCF (31 atoms): 5,033 s on 16 vCPUs (AMD EPYC).", "ωB97X-D3(BJ) relaxations of a neutral species, with its vibrations, and its single points in four functionals and with spin–orbit coupling, and its ions at that structure, its Hartree–Fock orbitals and its dipole in small fields, in PySCF (16 atoms): 3,084 s on 8 vCPUs (AMD EPYC).", "ωB97X-D3(BJ) relaxations of a cation, with its vibrations, and its single points in four functionals and with spin–orbit coupling, in PySCF (16 atoms): 1,378 s on 8 vCPUs (AMD EPYC).", "ωB97X-D3(BJ) relaxations of an anion, with its vibrations, and its single points in four functionals and with spin–orbit coupling, in PySCF (16 atoms): 1,144 s on 8 vCPUs (AMD EPYC).", "ωB97X-D3(BJ) relaxations of a neutral species, with its vibrations, and its single points in four functionals and with spin–orbit coupling, and its ions at that structure, its Hartree–Fock orbitals and its dipole in small fields, in PySCF (15 atoms): 705 s on 4 vCPUs (AMD EPYC).", "ωB97X-D3(BJ) relaxations of a cation, with its vibrations, and its single points in four functionals and with spin–orbit coupling, in PySCF (15 atoms): 371 s on 4 vCPUs (AMD EPYC).", "ωB97X-D3(BJ) relaxations of an anion, with its vibrations, and its single points in four functionals and with spin–orbit coupling, in PySCF (15 atoms): 432 s on 4 vCPUs (AMD EPYC)."]}